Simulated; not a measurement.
{"formula": "Ca3Zr2O7", "space_group": "Cmcm", "property": "lattice thermal conductivity", "of": {"temperature_K": 300}, "method": {"name": "harmonic phonons by finite displacements in r²SCAN", "program": "Our DFT code for the forces and phonopy 4.13 for the interpolation, with our own scripts for the force constants and sums", "known_error": "In our tests of r²SCAN, 11 of 136 crystals with a measured structure had an imaginary mode, and in 7 crystals whose lowest mode was at 20i to 73i cm⁻¹, VASP's lay within 9 cm⁻¹ of it."}, "notes": ["The remaining notes are on the crystal's structure and ground state.", "The gap in r²SCAN is typically 20 to 30% too narrow, by our tests."], "caution": "Some of these results are doubtful; see the notes after them.", "structure": {"cell": {"a": 19.847, "b": 5.753, "c": 5.738}, "sites": [["Ca", "4c", 0, 0.2217, 0.25], ["Ca", "8g", 0.1923, 0.2435, 0.25], ["Zr", "8g", 0.1014, 0.745, 0.25], ["O", "4c", 0, 0.6296, 0.25], ["O", "8e", 0.0763, 0, 0], ["O", "8e", 0.3726, 0, 0], ["O", "8g", 0.2008, 0.8529, 0.25]], "relaxed_in": "r²SCAN", "starting_structure": "a calculated one from the Materials Project"}, "values": {"conductivity_W_per_m_K": null}, "ground_state": {"method": "r²SCAN", "program": "our DFT code", "energy_above_hull_meV_per_atom": 61, "magnetic_order": "none"}, "notes_on_the_results": {"notes": ["No conductivity was calculated, since the Boltzmann equation needs every phonon to be real.", "There are imaginary modes at 3 of the 6 wavevectors that were calculated. The lowest calculated mode is 143i cm⁻¹ at Γ. It has 63% of its kinetic energy on O and 37% on Ca, and moves the atoms mostly along c. O moves furthest. So the crystal would distort at 0 K, unless zero-point motion prevents it. Heat can make such a structure stable, which harmonic phonons can't show.", "The remaining notes are on the crystal's structure and ground state.", "Another structure of this formula, one built by analogy in space group Cmc2_1, lies 37 meV per atom below the crystal."]}, "run_times": {"this_property": ["Our DFT code, r²SCAN single point (24 atoms, 48 k-points): 21 s on 4 vCPUs (AMD EPYC).", "Our DFT code, r²SCAN single point, 96 runs: from 9 s (24 atoms, 48 k-points) to 35 s (48 atoms, 24 k-points) on 16 vCPUs (AMD EPYC), summing to 34 min.", "Our DFT code, r²SCAN DFPT permittivity and Born charges with their ground state (24 atoms, 32 k-points, further k-points of its own for the field's response): 25 s on 16 vCPUs (AMD EPYC).", "phonopy, phonon spectrum and thermal properties from given force constants (24 atoms): 5 s on 4 vCPUs (AMD EPYC).", "phonopy, phonon density of states from given force constants (24 atoms): 2 s on 4 vCPUs (AMD EPYC).", "Together these used 9.3 vCPU-hours."]}}